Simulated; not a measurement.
{"formula": "C32H28F6N8O4Zn", "space_group": "P-1", "property": "point defect", "of": {"defect": "F vacancy", "site": ["F", "2i", 0.4954, 0.999, 0.662]}, "method": {"name": "HSE06 supercell at one k-point, with the atoms held where r²SCAN+rVV10 left them after a search in PBEsol, and corrected for its size", "program": "VASP 6.6.1, with our DFT code for the band gap and the permittivities, and pydefect 0.10.1 for the correction", "known_error": "Seven anion vacancies' levels were 0.5 eV from measured ones on average."}, "notes": ["Only the nearest neighbours are listed, so longer bonds may be left out.", "The remaining notes are on the crystal's structure and ground state.", "The gap in r²SCAN+rVV10 is typically 20 to 30% too narrow, by our tests."], "caution": "Some of these results are doubtful; see the notes after them.", "structure": {"cell": {"a": 8.549, "b": 9.189, "c": 11.257, "alpha": 83.12, "beta": 69.02, "gamma": 68.01}, "sites": [["Zn", "1a", 0, 0, 0], ["C", "2i", 0.0108, 0.3094, 0.3957], ["C", "2i", 0.018, 0.184, 0.2063], ["C", "2i", 0.0958, 0.6302, 0.0623], ["C", "2i", 0.1036, 0.9067, 0.608], ["C", "2i", 0.1063, 0.9844, 0.703], ["C", "2i", 0.1611, 0.5715, 0.5238], ["C", "2i", 0.2204, 0.5133, 0.103], ["C", "2i", 0.2278, 0.5923, 0.3933], ["C", "2i", 0.2574, 0.4424, 0.58], ["C", "2i", 0.2694, 0.7339, 0.0894], ["C", "2i", 0.3583, 0.0917, 0.8795], ["C", "2i", 0.3898, 0.4853, 0.3182], ["C", "2i", 0.4188, 0.3354, 0.5053], ["C", "2i", 0.4676, 0.5081, 0.1774], ["C", "2i", 0.4843, 0.3565, 0.3749], ["C", "2i", 0.4674, 0.9915, 0.2329], ["O", "2i", 0.2606, 0.0107, 0.9149], ["O", "2i", 0.3383, 0.2202, 0.9177], ["N", "2i", 0.0232, 0.8004, 0.6673], ["N", "2i", 0.0306, 0.9262, 0.8184], ["N", "2i", 0.1283, 0.7673, 0.0537], ["N", "2i", 0.3292, 0.5814, 0.12], ["H", "2i", -0.0159, 0.6263, 0.0408], ["H", "2i", 0.0897, 0.3663, 0.3213], ["H", "2i", 0.0926, 0.2423, 0.4532], ["H", "2i", 0.0885, 0.2484, 0.1352], ["H", "2i", 0.1535, 0.914, 0.5058], ["H", "2i", 0.1597, 0.0755, 0.6963], ["H", "2i", 0.1518, 0.6929, 0.35], ["H", "2i", 0.2058, 0.4259, 0.682], ["H", "2i", 0.2498, 0.3889, 0.1131], ["H", "2i", 0.3329, 0.814, 0.0929], ["H", "2i", 0.3913, 0.7288, 0.6836], ["H", "2i", 0.444, 0.6053, 0.8694], ["H", "2i", 0.4936, 0.2346, 0.5482], ["H", "2i", 0.4539, 0.4159, 0.8416], ["F", "2i", 0.3475, 0.9185, 0.2678], ["F", "2i", 0.3829, 0.1398, 0.2031], ["F", "2i", 0.4954, 0.999, 0.662]], "relaxed_in": "r²SCAN+rVV10", "starting_structure": "a measured one from the Crystallography Open Database"}, "values": {"host_band_gap_eV": 5.27, "stable_charges": [1, 0, -1], "transition_levels": [{"charges": "+1/0", "above_valence_band_eV": 1.16, "below_conduction_band_eV": 4.11}, {"charges": "0/-1", "above_valence_band_eV": 3.83, "below_conduction_band_eV": 1.44}]}, "ground_state": {"method": "r²SCAN+rVV10", "program": "our DFT code", "energy_above_hull_meV_per_atom": 280, "magnetic_order": "none"}, "notes_on_the_results": {"notes": ["Charges from +3 to −1 were calculated, in a supercell of 79 atoms whose images lie 8.5 Å apart. There, at one mean-value k-point, away from Γ, VASP relaxed eleven defect structures with PBEsol, and then, with r²SCAN+rVV10, the best at each charge that the defect held. A relaxation stops, often at its first step in the second functional, once it is predicted to gain under 4 meV more in the first or 8 meV in the second, and that gain is counted. One that runs out of steps may have up to 50 meV left. The size correction (after Kumagai and Oba) uses a static permittivity of 3.3 to 3.6 by axis. Of three sites it is on the one that is lowest at a charge of +1, by 0.06 and 0.13 eV in PBEsol. Its other charges were started only there, and on another site its levels may differ.", "VASP then ran HSE06 on three of the defect's structures and on the perfect cell, with the atoms held. Those are the states that were stable in r²SCAN or might become so, and the hybrid hasn't tested any other charge. The valence-band top is the perfect cell's highest level, moved by r²SCAN's step from its k-point to the true top, and the gap of 5.3 eV is HSE06's by our DFT code.", "As the Fermi level rises through the gap, the defect's charge goes from +1 to 0, then −1. (+1/0) lies 1.16 eV above the valence-band top and 4.11 eV below the conduction-band bottom. (0/−1) lies 3.83 eV above the valence-band top and 1.44 eV below the conduction-band bottom.", "Counting from the valence-band top, the study from r²SCAN+rVV10's energies, in the same gap, has (+1/0) at 0.93 eV; (0/−1) at 3.76 eV.", "At a charge of +1, one F atom nearby moves 1.5 Å, to lie between two empty sites, and then has 1 C at 1.33 Å, and one C and one O have formed a bond of 1.46 Å. At a charge of 0, with one unpaired electron and 64% of the atoms' spin on one C, its nearest C (at first 1.35 Å away) moves about 0.05 Å inwards. At a charge of −1, its nearest C (at first 1.35 Å away) moves about 0.15 Å inwards.", "HSE06 often makes so wide a gap too narrow, by a few tenths of an eV or, in the widest, by over 2 eV, so levels may lie further from one edge or both than is given, and one just inside the true gap may be missed."]}, "run_times": {"this_property": ["Our DFT code, r²SCAN single point, 2 runs (79 atoms): 7 s (18 k-points) and 25 s (60 k-points) on 16 vCPUs (AMD EPYC).", "Our DFT code, r²SCAN single point with band energies, 4 runs (79 atoms): from 15 s (18 k-points, bands at 15 k-points) to 44 s (36 k-points, bands at 4 k-points) on 16 vCPUs, summing to 2.2 min.", "Our DFT code, HSE06 single point with band energies (79 atoms, 12 k-points, bands at 2 k-points): 5.1 min on 32 vCPUs (Intel Xeon).", "Our DFT code, r²SCAN DFPT Γ-point phonons, permittivity and Born charges with their ground state (79 atoms, 18 k-points, further k-points of its own for the field's response): 3.1 min on 16 vCPUs (AMD EPYC).", "pydefect, finite-size charge corrections, 12 runs: 2 to 3 s each on 4 vCPUs, summing to 30 s.", "Its runs, timed or not, include those on the perfect crystal, and the semilocal search for the defect's structures."]}}